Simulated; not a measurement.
{"formula": "CrCoAs", "space_group": "P-62m", "property": "plasma frequency and Fermi velocity", "method": {"name": "r²SCAN", "program": "The DFT code and BoltzTraP2 26.3.1", "known_error": "In our tests on 28 metals, its plasma frequencies missed the measured ones by 13% in the median and were mostly too high, most of all in the magnets Fe and FeSn, at 1.7 and 2.6 times the measured."}, "notes": ["BoltzTraP2 interpolated the bands from 160 irreducible k-points. The sums over the Fermi surface are at 300 K, without spin–orbit coupling. The plasma frequency is Drude's, unscreened. All electrons are taken to have one mean free path λ, which isn't calculated. Correlations that make electrons heavier are left out.", "These are the figures of the magnetic order that is given, and can change much with that order.", "The remaining notes are on the crystal's structure and ground state.", "r²SCAN puts the magnetic metals Cr, Fe and Co too low in energy beside many of their compounds, so one that has been made can seem unstable, most of all where that element is among its competing phases.", "r²SCAN can give a metal moments that are too large, or that the real one lacks, and can choose the wrong order.", "r²SCAN's large moments on Cr made several metals' volumes over 5% too large in our tests."], "caution": "The crystal's structure or ground state is in some doubt; see the notes after the results.", "values": {"plasma_frequency_eV": 2.47, "rms_fermi_velocity_1e5_m_per_s": 2.7, "resistivity_times_mean_free_path_1e-16_ohm_m2": 27.3, "lowest_plasma_frequency_eV": 2.16, "highest_plasma_frequency_eV": 3.0, "resistivity_times_mean_free_path_along_best_axis_1e-16_ohm_m2": 14.7, "resistivity_times_mean_free_path_along_worst_axis_1e-16_ohm_m2": 47.7, "spin_polarisation_of_current_percent": 48}, "structure": {"cell": {"a": 6.285, "c": 3.498}, "sites": [["Cr", "3f", 0.402, 0, 0], ["Co", "3g", 0.751, 0, 0.5], ["As", "1a", 0, 0, 0], ["As", "2d", "1/3", "2/3", 0.5]], "relaxed_in": "r²SCAN", "starting_structure": "a calculated one from the Materials Project"}, "ground_state": {"method": "r²SCAN", "program": "dft", "energy_above_hull_meV_per_atom": 47, "magnetic_order": "ferromagnetic"}, "notes_on_the_results": {"notes": ["The plasma frequency is 2.16 eV in the ab plane and 3.00 along c, with a root mean square of 2.47.", "The resistivity times λ is 47.7 × 10⁻¹⁶ Ω m² in the ab plane and 14.7 along c, with a harmonic mean of 27.3.", "The mean plasma frequency is 2.12 eV for the majority spin and 1.27 eV for the minority spin, which add in squares. In these sums the two spins have 0.10 and 0.32 states per eV and atom, with root-mean-square velocities of 4.68 and 1.59 × 10⁵ m/s. With one relaxation time, the current's spin polarisation is 48%, in favour of the majority spin.", "The remaining notes are on the crystal's structure and ground state.", "Another structure of this formula, one built by analogy with a form of MnCoAs, in space group Pnma, lies 12 meV per atom below the crystal."]}, "run_times": {"this_property": ["r²SCAN single point with band energies, 3 runs (9 atoms, 1,024 k-points, spin-polarised): from 11 s (bands at 70 k-points) to 34 s (bands at 320 k-points) on 16 vCPUs (AMD EPYC), summing to 62 s.", "BoltzTraP2, band interpolation and Boltzmann transport, 2 runs (9 atoms, 9 bands): 5 s (70 irreducible k-points) and 5 s (160 irreducible k-points) on 4 vCPUs (AMD EPYC).", "Together these used 17 vCPU-minutes."]}}